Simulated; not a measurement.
{"formula": "C7H14ClNO2", "space_group": "P2_1/m", "property": "spin–orbit splittings at the band edges", "method": {"name": "r²SCAN with spin–orbit coupling", "program": "dft", "known_error": "In our tests on 11 semiconductors with no atom heavier than tellurium, r²SCAN's split-off energies were typically 5% under the measured ones (in Carrier and Wei, arXiv:cond-mat/0403409), while its gaps are usually too narrow, and its spin splittings have had only one test against measurement (Sakano et al., arXiv:1205.3005)."}, "notes": ["The bands, and so the gap, were made self-consistent with spin–orbit coupling, with no atom moved.", "The crystal has an inversion, which with time reversal keeps every level twofold, so no band's spins are split.", "Coordinates of k are in the reciprocal axes of the conventional cell.", "The remaining notes are on the crystal's structure and ground state.", "In a crystal of molecules, the gap in r²SCAN+rVV10 was typically 35 to 45% narrower than by G₀W₀ in our tests."], "structure": {"cell": {"a": 7.083, "b": 6.286, "c": 9.316, "beta": 95.53}, "sites": [["C", "2e", 0.0688, 0.25, 0.171], ["C", "2e", 0.6205, 0.25, 0.4567], ["C", "2e", 0.7173, 0.25, 0.3175], ["C", "4f", 0.0532, 0.5507, 0.8263], ["C", "4f", 0.1631, 0.5487, 0.6935], ["H", "2e", 0.1725, 0.25, 0.2665], ["H", "2e", 0.1473, 0.25, 0.0755], ["H", "2e", 0.6096, 0.25, 0.096], ["H", "2e", 0.6797, 0.25, 0.6611], ["H", "4f", 0.0357, 0.591, 0.1746], ["H", "4f", 0.063, 0.5435, 0.5969], ["H", "4f", 0.1505, 0.5421, 0.9251], ["H", "4f", 0.2549, 0.0904, 0.6912], ["H", "4f", 0.4775, 0.1156, 0.2011], ["O", "2e", 0.4494, 0.25, 0.4593], ["O", "2e", 0.7459, 0.25, 0.5712], ["N", "2e", 0.5601, 0.25, 0.197], ["Cl", "2e", 0.5815, 0.25, 0.8569]], "relaxed_in": "r²SCAN+rVV10", "starting_structure": "a measured one from the Crystallography Open Database"}, "values": {"r²SCAN_gap_without_the_coupling_eV": 5.48, "r²SCAN_gap_with_the_coupling_eV": 5.48, "valence_top_at": "near k = (0.42, 0, −0.42)", "conduction_bottom_at": "zone-boundary point k = (0, 0, 0.5)", "valence_spin_splitting_meV": 0, "valence_spin_splitting_coefficient_α_eV_Å": 0, "conduction_spin_splitting_meV": 0, "conduction_spin_splitting_coefficient_α_eV_Å": 0}, "ground_state": {"method": "r²SCAN+rVV10", "program": "dft", "energy_above_hull_meV_per_atom": 93, "magnetic_order": "none"}, "notes_on_the_results": {"notes": ["Without the coupling, neither edge is a threefold level that lies clear of the other bands, so no split-off energy is given.", "The remaining notes are on the crystal's structure and ground state.", "Its volume ends 6% smaller than in the measured structure from which it began. The calculation leaves out thermal and zero-point expansion."]}, "run_times": {"this_property": ["r²SCAN single point (50 atoms, 24 k-points): 22 s on 4 vCPUs (Intel Xeon).", "r²SCAN single point (50 atoms, 96 k-points): 7 s on 16 vCPUs (AMD EPYC).", "r²SCAN single point with band energies, 3 runs (50 atoms, 24 k-points): from 4 s (bands at 10 k-points) to 10 s (bands at 54 k-points) on 16 vCPUs (AMD EPYC), summing to 23 s.", "r²SCAN+SOC single point with band energies (50 atoms, 24 k-points, with a search for the band edges over many further k-points): 12 s on 16 vCPUs (Intel Xeon).", "Together these used 13 vCPU-minutes."]}}